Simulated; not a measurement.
{"formula": "IrSi3As2", "space_group": "P1", "property": "band gap", "method": {"name": "HSE06, without phonons or spin–orbit coupling, but for the values that name the coupling", "program": "dft", "known_error": "In our tests on nine compounds of Pd, Pt or Ir without moments, none an oxide, fluoride or chloride, HSE06 missed the measured gap by 0.3 eV on average, either way."}, "notes": ["In our tests on eight semiconductors of Ru or Ir, HSE06's gaps were 0.3 eV wider than measured on average, and r²SCAN's were the nearer in six.", "HSE06's band edges were sought on its k-mesh, at points where the ground state's bands lie at or near their edges, and where its own levels pointed to a narrower gap. So a place that symmetry doesn't fix is usually taken from those bands, and is only rough.", "The change that spin–orbit coupling makes to the gap is from HSE06 made self-consistent with it.", "Coordinates of k are in the reciprocal axes of the conventional cell."], "values": {"band_gap_eV": 1.03, "gap_type": "indirect", "valence_top_at": "near k = (0.34, −0.61, 0.23)", "conduction_bottom_at": "Γ", "least_direct_gap_eV": 1.48, "least_direct_gap_at": "Γ", "band_gap_with_spin_orbit_eV": 1.02, "least_direct_gap_with_spin_orbit_eV": 1.38}, "structure": {"cell": {"a": 5.238, "b": 5.674, "c": 7.8, "alpha": 95.21, "beta": 93.18, "gamma": 109.23}, "sites": [["Ir", "1a", 0, 0, 0], ["Ir", "1a", 0.1196, 0.2443, 0.3828], ["Si", "1a", 0.1813, 0.7379, 0.8231], ["Si", "1a", 0.3413, 0.0176, 0.2135], ["Si", "1a", 0.4602, 0.2862, 0.6214], ["Si", "1a", 0.7108, 0.6155, 0.0764], ["Si", "1a", 0.7798, 0.2522, 0.1608], ["Si", "1a", 0.8189, 0.8866, 0.481], ["As", "1a", 0.3138, 0.3953, 0.891], ["As", "1a", 0.428, 0.6596, 0.2976], ["As", "1a", 0.6249, 0.975, 0.7415], ["As", "1a", 0.9145, 0.5299, 0.5617]], "relaxed_in": "r²SCAN", "starting_structure": "a calculated one from the Alexandria database"}, "ground_state": {"method": "r²SCAN", "program": "dft", "energy_above_hull_meV_per_atom": 75, "band_gap_eV": 0.64, "band_gap_with_spin_orbit_eV": 0.63, "magnetic_order": "none"}, "run_times": {"this_property": ["HSE06 single point with band energies, 2 runs (12 atoms): 11 s (18 k-points, bands at 1 k-point) and 68 s (75 k-points, bands at 16 k-points) on 16 vCPUs (AMD EPYC).", "HSE06+SOC single point with band energies (12 atoms, 18 k-points, bands at 1 k-point): 80 s on 16 vCPUs (AMD EPYC).", "Together these used 42 vCPU-minutes."]}}